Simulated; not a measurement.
{"formula": "Mn5Fe5Si6", "space_group": "Amm2", "property": "magnetic ground state among collinear orders", "method": {"name": "r²SCAN", "program": "dft", "known_error": "On metals of V to Ni other than oxides and halides in our tests, it told rightly whether a magnet has a net moment or is an antiferromagnet in 82 of 96, made strong magnets' net moments 14% too large on average, and gave moments to 13 of 22 that have no magnetic order. Its competing phases and elements may have used any of our builds. Put on one zero, their energies agreed within 0.13 meV per atom in nine of ten, but about one magnetic run in fifty ended in another state."}, "notes": ["The moments are spins alone, and a site's is that within a sphere whose radius is about 0.4 of its atom's shortest bond.", "A label such as Mn1 counts that element's sites, in the structure's order.", "Moments that are too large can reverse the polarisation's sign, as they do in iron.", "r²SCAN puts the magnetic metals Cr, Fe and Co too low in energy beside many of their compounds, so one that has been made can seem unstable, most of all where that element is among its competing phases.", "In our tests r²SCAN made most magnetic metals' net moments too large, a few by over half. A weak moment can be several times too large, and even a large one may not be real."], "caution": "Some of these results are doubtful; see the notes after them.", "structure": {"cell": {"a": 4.766, "b": 12.017, "c": 6.709}, "sites": [["Mn", "2a", 0, 0, 0], ["Mn", "8f", 0.2496, 0.165, 0.2717], ["Fe", "2b", 0.5, 0, 0.5679], ["Fe", "4d", 0, 0.1266, 0.6441], ["Fe", "4e", 0.5, 0.1225, 0.8978], ["Si", "2a", 0, 0, 0.3781], ["Si", "2b", 0.5, 0, 0.1772], ["Si", "4d", 0, 0.1993, 0.9676], ["Si", "4e", 0.5, 0.2002, 0.5738]], "relaxed_in": "r²SCAN", "starting_structure": "a calculated one from the Alexandria database"}, "values": {"magnetic_order": "ferromagnetic", "kind_of_order_is_decided_in_this_method": true, "net_moment_μB_per_formula_unit": 23.66, "magnetisation_T": 1.44, "site_moments_μB": {"Mn1": 3.24, "Mn2": 2.28, "Fe1": 2.8, "Fe2": 2.4, "Fe3": 2.54, "Si1": -0.13, "Si2": -0.14, "Si3": -0.13, "Si4": -0.13}, "spin_polarisation_at_fermi_level_percent": -40, "list_of_orders": [{"order": "parallel spins", "energy_meV_per_magnetic_atom": 0}, {"order": "spins opposed in none of the Fe1–Fe3 pairs at 2.66 Å, none of the Fe2–Mn2 pairs at 2.81 Å, none of the Fe2–Mn1 pairs at 2.83 Å and all of the Fe2–Mn2 pairs at 2.90 Å", "energy_meV_per_magnetic_atom": 46}, {"order": "spins opposed in none of the Fe1–Fe3 pairs at 2.66 Å, all of the Fe2–Mn2 pairs at 2.81 Å, none of the Fe2–Mn1 pairs at 2.83 Å and none of the Fe2–Mn2 pairs at 2.90 Å", "energy_meV_per_magnetic_atom": 50}, {"order": "Fe opposed to Mn (spins opposed in none of the Fe1–Fe3 pairs at 2.66 Å, all of the Fe2–Mn2 pairs at 2.81 Å, all of the Fe2–Mn1 pairs at 2.83 Å and all of the Fe2–Mn2 pairs at 2.90 Å)", "energy_meV_per_magnetic_atom": 117}]}, "ground_state": {"method": "r²SCAN", "program": "dft", "energy_above_hull_meV_per_atom": 93}, "notes_on_the_results": {"notes": ["By their coarse meshes of k-points, the list's energies can be several meV off.", "The polarisation is averaged over about 0.1 eV, and is negative since it favours the minority spin.", "Another structure of this formula, one from the Materials Project in space group Amm2 too but with its atoms arranged differently, lies 83 meV per atom below the crystal.", "This is the lowest state found from 40 collinear starts. The list's distances and energies, per Mn or Fe atom, are from rougher runs with fewer k-points, on the structure relaxed from parallel spins. With the two compared states relaxed and with the full k-points, the best other state (spins opposed in none of the Fe1–Fe3 pairs at 2.66 Å, all of Fe2–Mn2 at 2.81 Å, none of Fe2–Mn1 at 2.83 Å and none of Fe2–Mn2 at 2.90 Å) lies 28 meV per Mn or Fe atom higher. The list leaves out further states, from +67 up.", "The best other state, which lay at +50 meV per Mn or Fe atom in the rougher runs, has relaxed into a structure that differs from the ground state's by a strain of up to 0.7% and shifts of up to 0.17 Å. A start with parallel spins that is relaxed from there reaches no clearly lower form."]}}